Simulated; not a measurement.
{"formula": "NiF2", "space_group": "P4_2/mnm", "property": "the elastic constants, and the bulk, shear and Young's moduli", "method": {"name": "small strains, starting from the crystal as relaxed in PBEsol", "program": "our DFT code", "run_in": "PBEsol", "as_run": ["Our DFT code strained the relaxed crystal, in PBEsol."], "in_general": "The cell is strained slightly along each independent direction, its atoms are relaxed, and the elastic constants are read from the stresses, in the ground state's own method and magnetic order. The moduli are Hill's means for a dense polycrystal at 0 K. They say how a perfect crystal gives at first, and nothing of when it yields or breaks. Our DFT code, VASP or ABINIT gives the forces and stresses, and our own scripts fit the constants to them. Outside our DFT code they also relax the atoms, and they correct VASP's stress for its cutoff."}, "notes": ["Our DFT code strained the relaxed crystal, in PBEsol."], "caution": "Some of these results are doubtful; see the notes after them.", "structure": {"cell": {"a": 4.634, "c": 3.039}, "sites": [["Ni", "2a", 0, 0, 0], ["F", "4f", 0.3027, 0.3027, 0]], "relaxed_in": "PBEsol", "starting_structure": "a measured one from the Crystallography Open Database"}, "values": {"bulk_modulus_in_GPa": 125, "shear_modulus_in_GPa": 42, "Young's_modulus_in_GPa": 114}, "notes_on_the_results": {"notes": ["Elastic constants in GPa (atoms relaxed under strains of about 1%, x along a and y in the plane of a and b): C₁₁ = 147, C₁₂ = 115, C₁₃ = 99.0, C₃₃ = 215, C₄₄ = 41.2, C₆₆ = 98.2.", "A polycrystal, by Hill's mean: bulk modulus 125 GPa, shear modulus 42.1 GPa, Young's modulus 114 GPa, Poisson's ratio 0.35. The crystal is so anisotropic that the mean is only a rough guide, since Reuss's and Voigt's bounds put the shear modulus between 35.1 and 49.2 GPa."]}, "run_times": {"this_calculation": ["Our DFT code, PBEsol relaxation in a fixed cell for the elastic constants, 2 runs (6 atoms, 300 k-points, spin-polarised): 10 s (3 steps) and 15 s (5 steps) on 16 vCPUs (AMD EPYC).", "Our DFT code, PBEsol relaxation in a fixed cell for the elastic constants, 3 runs (6 atoms, 300 k-points, spin-polarised): from 6 s (1 step) to 13 s (4 steps) on 4 vCPUs (AMD EPYC), summing to 32 s.", "Together these used 8.8 vCPU-minutes."]}}